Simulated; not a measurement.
{"formula": "MgZn2O3", "space_group": "Cc", "property": "vacancy", "of": {"defect": "Mg vacancy", "charge": 0}, "method": {"name": "r²SCAN supercell, relaxed in a fixed cell", "program": "dft", "known_error": "In 25 pure metals the vacancy's energy was 0.3 eV from the measured one on average and up to 1.1 eV off, and five vacancies other than O's in compounds with a gap were 0.2 to 1.1 eV too low; no alloy or metallic compound was checked, and of magnetic compounds only two oxides, whose O vacancies were 0.3 and 0.9 eV too high."}, "notes": ["It is in a supercell of 96 atoms that repeats every 11.2 Å.", "In the compound the chemical potential of Mg is at most its element's, and wherever it is lower, the vacancy costs less by as much.", "Only the neutral defect was calculated, though in a crystal with a gap a charged one may cost less.", "The remaining notes are on the crystal's structure and ground state.", "The gap of an oxide of Zn, Cd, In or tetravalent Sn in r²SCAN is often half the real one."], "caution": "Some of these results are doubtful; see the notes after them.", "structure": {"cell": {"a": 5.576, "b": 9.65, "c": 5.587, "beta": 109.62}, "sites": [["Mg", "4a", 0, 0.0844, 0], ["Zn", "4a", 0.0005, 0.2495, 0.5022], ["Zn", "4a", 0.0031, 0.4174, 0.0023], ["O", "4a", 0.3742, 0.0837, 0.1265], ["O", "4a", 0.377, 0.25, 0.6264], ["O", "4a", 0.3783, 0.4184, 0.1275]], "relaxed_in": "r²SCAN", "starting_structure": "a calculated one from the Alexandria database"}, "values": {"formation_energy_with_its_atom_put_in_its_element_eV": 8.83, "the_same_with_no_atom_moved_eV": 9.33, "element_as": "hcp Mg (space group P6_3/mmc)", "change_of_net_moment_muB": 2.0}, "ground_state": {"method": "r²SCAN", "program": "dft", "energy_above_hull_meV_per_atom": 47, "magnetic_order": "none"}, "notes_on_the_results": {"notes": ["Relaxing moves the nearest atoms: 4 O by 0.21 Å outwards.", "The crystal's gap in r²SCAN is 2.03 eV, and the vacancy leaves 2.0 empty states about 0.2 eV above the valence band. Its filled levels lie up to about 0.2 eV above the valence band.", "Many real oxides, nitrides and halides trap a hole on one or two anions beside a cation's vacancy, and a functional without exact exchange tends to spread it. So such a vacancy's empty levels may lie much deeper in the gap, and nothing here shows that it is a shallow acceptor.", "A learned potential (PET-OMat) gave DFT its first guess, and found no other low minimum by pushing the atoms around this vacancy. Four further starting structures for DFT had a new bond between two of the vacancy's anions. Those gave no clearly lower form. Also relaxed: the same site from a starting structure with bonded anions, 1.21 eV higher (its largest move is O's 0.90 Å, its shortest new contact is O–O at 1.51 Å and its highest filled level lies about 0.5 eV above the valence band); the same site from a starting structure with bonded anions, 1.24 eV higher (its largest move is O's 0.90 Å, its shortest new contact is O–O at 1.51 Å and its highest filled level lies about 0.6 eV above the valence band); the same site from a starting structure with bonded anions, 1.26 eV higher (its largest move is O's 0.92 Å, its shortest new contact is O–O at 1.51 Å and its highest filled level lies about 0.5 eV above the valence band); the same site from a starting structure with bonded anions, 1.32 eV higher."]}, "run_times": {"this_property": ["The learned potential PET-OMat, relaxations of a supercell with a vacancy (95 atoms, 1 defect position): 70 s on 16 vCPUs (AMD EPYC).", "r²SCAN relaxation in a fixed cell, 7 runs (4 k-points): from 23 s (95 atoms, 4 steps) to 58 s (95 atoms, spin-polarised, 4 steps) on 16 vCPUs (AMD EPYC), summing to 4.5 min.", "r²SCAN single point, 14 runs (95 atoms, spin-polarised): from 27 s (4 k-points) to 1.9 min (16 k-points) on 16 vCPUs (AMD EPYC), summing to 9.8 min.", "r²SCAN single point, 2 runs (12 atoms): 7 s (32 k-points) and 14 s (128 k-points) on 4 vCPUs (AMD EPYC).", "Together these used 4.1 vCPU-hours.", "Its runs, timed or not, include those on the perfect crystal, but not any shared ones behind its element's energy."]}}